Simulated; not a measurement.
{"formula": "C20H16N2O2", "space_group": "P-1", "property": "refractive index and optical absorption", "method": {"name": "r²SCAN+rVV10 by independent particles, moved to HSE06's gap, without excitons, local fields, phonons or spin–orbit coupling", "program": "dft", "known_error": "In our tests on three crystals of molecules or rare-gas atoms the refractive index was 6 to 9% too high, partly because their relaxed cells are denser than the measured ones."}, "notes": ["Local fields, which are strong in a molecule or a molecular ion, would lower the index most along its bonds, and can halve the birefringence, though they hardly changed a carbonate's.", "The onsets rest on HSE06's gap, which is too narrow in such crystals, and leave out excitons, which lower a real edge and so take back much of that error, or reverse it. In our two tests, that gap lay 0.3 and 0.4 eV above the measured edge of absorption.", "Coordinates of k are in the reciprocal axes of the conventional cell.", "The remaining notes are on the crystal's structure and ground state.", "In a crystal of molecules, the gap in r²SCAN+rVV10 was typically 35 to 45% narrower than by G₀W₀ in our tests."], "values": {"refractive_index_at_long_wavelengths": 1.91, "electronic_permittivity": 3.73, "refractive_index_at_589_nm": 2.04, "refractive_index_at_589_nm_by_polarisation": {"at 47° from a": 1.55, "at 23° from c": 2.04, "at 45° from a": 2.52}, "birefringence_at_long_wavelengths": 0.7, "birefringence_at_589_nm": 0.97, "abbe_number": 7.2, "onset_of_direct_absorption_at_1_per_μm_eV": 3.2, "onset_above_band_gap_eV": 0.21, "onset_of_direct_absorption_at_10_per_μm_eV": 3.2, "direct_absorption_at_589_nm_per_μm": 0, "efficiency_of_an_ideal_solar_cell_0.5_μm_thick_by_direct_absorption_percent": 2.6}, "structure": {"cell": {"a": 4.527, "b": 9.253, "c": 9.782, "alpha": 68, "beta": 77.09, "gamma": 85.23}, "sites": [["C", "2i", 0.0271, 0.2313, 0.2435], ["C", "2i", 0.0671, 0.2518, 0.3732], ["C", "2i", 0.0835, 0.6274, 0.5866], ["C", "2i", 0.1143, 0.8189, 0.995], ["C", "2i", 0.167, 0.6696, 0.8417], ["C", "2i", 0.2291, 0.8319, 0.1169], ["C", "2i", 0.2593, 0.1513, 0.4703], ["C", "2i", 0.2668, 0.5252, 0.6768], ["C", "2i", 0.31, 0.8583, 0.2145], ["C", "2i", 0.3099, 0.5455, 0.8041], ["H", "2i", 0.0552, 0.6151, 0.4844], ["H", "2i", 0.1343, 0.1885, 0.9744], ["H", "2i", 0.1441, 0.1365, 0.215], ["H", "2i", 0.1764, 0.924, 0.8937], ["H", "2i", 0.2665, 0.176, 0.5704], ["H", "2i", 0.3817, 0.4302, 0.6468], ["H", "2i", 0.3729, 0.8877, 0.3004], ["H", "2i", 0.4587, 0.47, 0.8737], ["O", "2i", 0.2382, 0.6853, 0.9636], ["N", "2i", 0.4169, 0.0381, 0.445]], "relaxed_in": "r²SCAN+rVV10", "starting_structure": "a measured one from the Crystallography Open Database"}, "ground_state": {"method": "r²SCAN+rVV10", "program": "dft", "energy_above_hull_meV_per_atom": 360, "magnetic_order": "none"}, "notes_on_the_results": {"notes": ["Every transition is moved up by 0.70 eV, which makes the least direct gap 3.20 eV, as in HSE06. The band gap in HSE06 is 2.99 eV, and without phonons nothing is absorbed between the two.", "The transition across r²SCAN+rVV10's least direct gap, at the zone-boundary point k = (0.5, −0.5, 0), is allowed: its Kane energy 2|p|²/m is 2.35 eV, as a mean over polarisations.", "Some polarisation reaches 1 per μm at 3.20 eV, and at 3.62 eV all of them do, a spread of 0.42 eV. The first polarisation lies at 38° from a and the last at 43° from a, 77° apart.", "Up to 10 eV, the mean ε₂, smoothed by 0.1 eV, has peaks of 9.4 at 3.3 eV, 1.8 at 4.0 eV, 3.0 at 5.7 eV and 4.3 at 7.5 eV.", "The mean indices, the absorption, its onsets and the efficiency are from n and k averaged over the three principal polarisations, whose permittivities are the eigenvalues of the complex tensor. The electronic permittivity is the mean of those eigenvalues in the static limit, and so needn't be the mean index squared.", "Sunlight (AM1.5G) offers 1.9 mA/cm² above the band gap of 2.99 eV, of which a film 500 nm thick on a mirror, with no reflection at its front, absorbs 1.0 by direct transitions. With only the radiative loss of a perfect absorber with that gap, a film's efficiency would be 2.6%.", "At photon energies where a polarisation has a negative ε₁ and an ε₂ under 0.05, it reflects light and hardly absorbs it, so its k counts as zero in the absorption, the onsets and the efficiency."]}, "run_times": {"this_property": ["HSE06 single point with band energies (40 atoms, 30 k-points, bands at 6 k-points): 24 s on 16 vCPUs (AMD EPYC).", "r²SCAN+rVV10 single point with independent-particle optics (40 atoms, 54 k-points, 152 bands, k·p interpolation between the k-points): 29 s on 16 vCPUs (AMD EPYC).", "r²SCAN+rVV10 single point with independent-particle optics (40 atoms, 54 k-points, 1 k-point for the optics, 56 empty bands): 19 s on 16 vCPUs (AMD EPYC).", "Together these used 19 vCPU-minutes."]}}